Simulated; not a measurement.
{"formula": "Li2CoSnS4", "space_group": "Pc", "property": "refractive index and optical absorption", "method": {"name": "r²SCAN by independent particles, moved to HSE06's gap, without excitons, local fields, phonons or spin–orbit coupling", "program": "dft", "known_error": "We have no test on magnets, and in our tests on 54 other crystals with direct gaps over 1.2 eV, it missed the refractive index measured below the gap by 3% on average."}, "notes": ["In a magnet one shift for all transitions is crude, and those within an ion's own shell, which colour many such crystals, are missing.", "HSE06 can open a false gap in a magnetic chalcogenide, pnictide or intermetallic compound of V, Cr, Fe, Co or Ni that is really a metal, or make a real gap far too wide: in one of our tests three times the measured one.", "The onsets share the error of HSE06's gap. In our tests on 44 magnetic insulators of 3d metals, HSE06 missed the measured gap, mostly an edge of absorption, by 0.7 eV on average, and was usually too wide.", "The remaining notes are on the crystal's structure and ground state.", "r²SCAN can choose the wrong magnetic order, or give one to a crystal that really has none."], "caution": "The crystal's structure or ground state is in some doubt; see the notes after the results.", "values": {"refractive_index_at_long_wavelengths": 2.16, "electronic_permittivity": 4.66, "refractive_index_at_589_nm": 2.25, "refractive_index_at_589_nm_by_polarisation": {"perpendicular to the ab plane": 2.23, "at 4° from a": 2.26, "at 4° from b": 2.27}, "birefringence_at_long_wavelengths": 0.029, "birefringence_at_589_nm": 0.039, "abbe_number": 15, "onset_of_direct_absorption_at_1_per_μm_eV": 3.23, "onset_above_band_gap_eV": 0.2, "onset_of_direct_absorption_at_10_per_μm_eV": 3.5, "direct_absorption_at_589_nm_per_μm": 0, "efficiency_of_an_ideal_solar_cell_0.5_μm_thick_by_direct_absorption_percent": 2.4}, "structure": {"cell": {"a": 6.365, "b": 6.707, "c": 10.184, "beta": 128.68}, "sites": [["Li", "2a", 0, 0.1628, 0], ["Li", "2a", 0.2536, 0.3359, 0.753], ["Co", "2a", 0.5018, 0.1725, 0.5041], ["Sn", "2a", 0.7454, 0.3282, 0.2501], ["S", "2a", 0.1354, 0.1752, 0.4995], ["S", "2a", 0.3767, 0.3169, 0.2607], ["S", "2a", 0.6195, 0.1504, 0.0041], ["S", "2a", 0.8565, 0.3306, 0.7406]], "relaxed_in": "r²SCAN", "starting_structure": "a measured one from the Crystallography Open Database"}, "ground_state": {"method": "r²SCAN", "program": "dft", "energy_above_hull_meV_per_atom": 0, "magnetic_order": "antiferromagnetic"}, "notes_on_the_results": {"notes": ["Every transition is moved up by 1.55 eV, which makes the least direct gap 3.23 eV, as in HSE06. The band gap in HSE06 is 3.03 eV, and without phonons nothing is absorbed between the two.", "The transition across r²SCAN's least direct gap is weak: its Kane energy 2|p|²/m is 0.08 eV, as a mean over polarisations. The first transition at that point whose mean Kane energy is 1 eV or more lies 2.81 eV higher.", "Some polarisation reaches 1 per μm at 3.23 eV, and at 3.35 eV all of them do, a spread of 0.12 eV. The first polarisation lies at 14° from a and the last nearly perpendicular to the ab plane, 83° apart.", "Up to 10 eV, the mean ε₂, smoothed, has peaks of 1.9 at 3.6 eV, 3.8 at 4.9 eV and 6.4 at 8.6 eV.", "Sunlight (AM1.5G) offers 1.7 mA/cm² above the band gap of 3.03 eV, of which a film 500 nm thick on a mirror, with no reflection at its front, absorbs 1.0 by direct transitions. With only the radiative loss of a perfect absorber with that gap, a film's efficiency would be 2.4%.", "The remaining notes are on the crystal's structure and ground state.", "Without a U, the gap in r²SCAN of a compound with moments on an open d shell can be several times too narrow."]}, "run_times": {"this_property": ["HSE06 single point with band energies (32 atoms, 12 k-points, bands at 7 k-points, spin-polarised): 1.9 min on 32 vCPUs (AMD EPYC).", "r²SCAN single point with independent-particle optics, 2 runs (32 atoms, 64 k-points, spin-polarised): 2.1 min (1 k-point for the optics, 72 empty bands) and 1.7 h (148 empty bands) on 16 vCPUs (AMD EPYC).", "Together these used 29 vCPU-hours."]}}